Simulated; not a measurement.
{"series": "Knocking Ti, kicked with any ligands of its own, off bare TiN(100), along the normal, after a modification (1 in the cell, or 1.4 per nm²)", "what_changes": "the modifier, and with it the site", "about": "These values are gathered from the members' own records, and the series may have further members that aren't given here. A pair of members is compared in the methods that have both. The methods disagree on it if two put it in opposite orders, each by more than any stated margin, and it's otherwise too close to tell if one is within that margin. Signs are counted likewise. A percentage is null where the mean size is within the margin. Agreement between methods doesn't show that they're right.", "quantities": [{"quantity": "the least kick that takes it off, in eV", "methods_and_checks": ["Molecular dynamics in r²SCAN in VASP, on few k-points, with each threshold found to within 3%. Where surfaces are compared, each has one site, chosen for its few bonds to the host, and beside a foreign atom if any is. It needn't be the easiest site. A group's atoms all get the same velocity, and the threshold for a recoil of just one of them could be quite different. A sample was searched again in other functionals. Three thresholds in r²SCAN were checked against electron-beam damage. A threshold's largest part is the energy to free an atom, which was checked by 24 elements' cohesive energies, without zero-point or spin–orbit terms. In r²SCAN those are a mean of 0.36 eV (6%) off, and the differences between elements 0.51 eV (25%), of which 94% have the right sign. The three thresholds meet the marks that were set beforehand, and those differences miss theirs, of 20%. Neither check has a surface of this sort, so it's unchecked."], "members": [{"member": "N replaced by 2 O: TiO from atom 48, with 5 bonds to N and O", "r²SCAN": 7.31}, {"member": "N replaced by 3 Cl: Ti from atom 48, with 5 bonds to Cl and N", "note": "TiCl₂ leaves. It probably has to squeeze past another atom.", "r²SCAN": 8.93}, {"member": "N replaced by 3 F: TiF from atom 48, with 5 bonds to F and N", "r²SCAN": 8.18}, {"member": "N replaced by O: Ti from atom 50, with 5 bonds to N and O", "r²SCAN": 8.62}, {"member": "added Cl: TiCl from atom 48, with 5 bonds to N", "r²SCAN": 8.51}, {"member": "added F: TiF from atom 49, with 5 bonds to N", "r²SCAN": 8.53}, {"member": "added H: TiH from atom 48, with 5 bonds to N", "r²SCAN": 8.72}, {"member": "added O: TiO from atom 54, with 5 bonds to N", "r²SCAN": 7.69}]}, {"quantity": "the frozen removal energy, in eV", "methods_and_checks": ["In VASP, on few k-points. The energy to take the kicked atoms far away with every atom frozen, theirs and the slab's, as single points on the r²SCAN structure. The slab and the free atoms are each neutral, and each the lowest that a few starting spins led to. The other methods start from r²SCAN's electronic states, and only rVV10 has long-range dispersion. Nothing relaxes, so it's more than a desorption energy. It can't be measured."], "members": [{"member": "N replaced by 2 O: TiO from atom 48, with 5 bonds to N and O", "r²SCAN": 7.35, "r²SCAN+rVV10": 7.67, "PBEsol": 7.84, "RPBE": 6.37}, {"member": "N replaced by 3 Cl: Ti from atom 48, with 5 bonds to Cl and N", "r²SCAN": 8.63, "r²SCAN+rVV10": 8.96, "PBEsol": 10.12, "RPBE": 8.2}, {"member": "N replaced by 3 F: TiF from atom 48, with 5 bonds to F and N", "r²SCAN": 7.15, "r²SCAN+rVV10": 7.5, "PBEsol": 8.17, "RPBE": 6.38}, {"member": "N replaced by O: Ti from atom 50, with 5 bonds to N and O", "r²SCAN": 8.79, "r²SCAN+rVV10": 9.1, "PBEsol": 10.27, "RPBE": 8.35}, {"member": "added Cl: TiCl from atom 48, with 5 bonds to N", "r²SCAN": 8.26, "r²SCAN+rVV10": 8.66, "PBEsol": 9.4, "RPBE": 7.53}, {"member": "added F: TiF from atom 49, with 5 bonds to N", "r²SCAN": 8.26, "r²SCAN+rVV10": 8.59, "PBEsol": 9.27, "RPBE": 7.5}, {"member": "added H: TiH from atom 48, with 5 bonds to N", "r²SCAN": 8.53, "r²SCAN+rVV10": 8.85, "PBEsol": 9.69, "RPBE": 7.83}, {"member": "added O: TiO from atom 54, with 5 bonds to N", "r²SCAN": 7.71, "r²SCAN+rVV10": 8.02, "PBEsol": 8.21, "RPBE": 6.74}], "agreement": {"margin": 0.1, "all methods": {"on_each_member's_sign": {"agree": 8, "disagree": 0}, "on_each_pair's_order": {"agree": 24, "disagree": 1, "too_close_to_tell": 3}}, "r²SCAN+rVV10 against r²SCAN": {"on_each_member's_sign": {"agree": 8, "disagree": 0}, "on_each_pair's_order": {"agree": 26, "disagree": 0, "too_close_to_tell": 2}, "mean_difference": 0.334, "mean_absolute_difference_as_percent_of_the_mean_size": 4.1, "mean_absolute_difference_in_changes_between_members_as_percent_of_their_mean_size": 4.3}, "PBEsol against r²SCAN": {"on_each_member's_sign": {"agree": 8, "disagree": 0}, "on_each_pair's_order": {"agree": 24, "disagree": 1, "too_close_to_tell": 3}, "mean_difference": 1.04, "mean_absolute_difference_as_percent_of_the_mean_size": 12.8, "mean_absolute_difference_in_changes_between_members_as_percent_of_their_mean_size": 61.3}, "RPBE against r²SCAN": {"on_each_member's_sign": {"agree": 8, "disagree": 0}, "on_each_pair's_order": {"agree": 25, "disagree": 0, "too_close_to_tell": 3}, "mean_difference": -0.722, "mean_absolute_difference_as_percent_of_the_mean_size": 8.9, "mean_absolute_difference_in_changes_between_members_as_percent_of_their_mean_size": 33.1}}}]}